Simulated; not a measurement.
{"formula": "SrCa2SnBr8", "space_group": "P2/m", "property": "refractive index and optical absorption", "method": {"name": "r²SCAN+rVV10 by independent particles, moved to HSE06's gap, without excitons, local fields, phonons or spin–orbit coupling", "program": "dft", "known_error": "In our tests on 54 crystals with direct gaps over 1.2 eV, it missed the refractive index measured below the gap by 3% on average, while Abbe numbers were about a quarter too high, and absorption near the edge was often only half the measured."}, "notes": ["The onsets share the error of HSE06's gap. In our tests on 31 oxides and halides of Zn, Cd, Ga, In, Ge, Sn or Sb, HSE06's gap was nearly always narrower than the measured one, by 0.55 eV on average.", "Coordinates of k are in the reciprocal axes of the conventional cell.", "The remaining notes are on the crystal's structure and ground state.", "The gap of a halide in r²SCAN+rVV10 is typically 25 to 35% too narrow, by our tests.", "With spin–orbit coupling a gap in r²SCAN+rVV10 is usually too narrow, so it needn't be nearer the real one than the gap without."], "caution": "Some of these results are doubtful; see the notes after them.", "structure": {"cell": {"a": 6.623, "b": 8.79, "c": 6.993, "beta": 89.93}, "sites": [["Sr", "1a", 0, 0, 0], ["Ca", "2l", 0.5, 0.252, 0.5], ["Sn", "1b", 0, 0.5, 0], ["Br", "2m", 0.2617, 0, 0.3558], ["Br", "2n", 0.2573, 0.5, 0.3515], ["Br", "4o", 0.2564, 0.2545, 0.8427]], "relaxed_in": "r²SCAN+rVV10", "starting_structure": "a calculated one from the Alexandria database"}, "values": {"refractive_index_at_long_wavelengths": 1.91, "electronic_permittivity": 3.64, "refractive_index_at_589_nm": 1.97, "refractive_index_at_589_nm_by_polarisation": {"at 45° from a": 1.96, "at 45° from c": 1.97, "along b": 1.99}, "birefringence_at_long_wavelengths": 0.026, "birefringence_at_589_nm": 0.028, "abbe_number": 19, "onset_of_direct_absorption_at_1_per_μm_eV": 3.99, "onset_above_band_gap_eV": 0.01, "onset_of_direct_absorption_at_10_per_μm_eV": 4.18, "direct_absorption_at_589_nm_per_μm": 0, "efficiency_of_an_ideal_solar_cell_0.5_μm_thick_by_direct_absorption_percent": 0.0}, "ground_state": {"method": "r²SCAN+rVV10", "program": "dft", "energy_above_hull_meV_per_atom": 35, "magnetic_order": "none"}, "notes_on_the_results": {"notes": ["Every transition is moved up by 0.51 eV, which makes the least direct gap 3.99 eV, as in HSE06. That is also its band gap.", "The transition across r²SCAN+rVV10's least direct gap, at the zone-boundary point k = (0.5, 0.5, 0), is allowed: its Kane energy 2|p|²/m is 2.14 eV, as a mean over polarisations.", "Some polarisation reaches 1 per μm at 3.99 eV, and at 4.37 eV all of them do, a spread of 0.38 eV. The first polarisation lies at 27° from c and the last at 26° from a, 90° apart.", "Up to 11 eV, the mean ε₂, smoothed by 0.1 eV, has peaks of 4.6 at 4.8 eV, 4.7 at 6.4 eV, 4.3 at 7.1 eV and 3.8 at 8.8 eV.", "Spin–orbit coupling, which is left out, narrows the least direct gap by 0.11 eV, and may move the onsets by as much."]}, "run_times": {"this_property": ["HSE06 single point with band energies (12 atoms, 16 k-points, bands at 5 k-points): 19 s on 16 vCPUs (Intel Xeon).", "r²SCAN+rVV10 single point with independent-particle optics (12 atoms, 48 k-points, 24-point k-mesh for the optics, 135 bands, k·p interpolation between the k-points): 2.1 min on 4 vCPUs (Intel Xeon).", "r²SCAN+rVV10 single point with independent-particle optics (12 atoms, 48 k-points, 1 k-point for the optics, 44 empty bands): 53 s on 4 vCPUs (Intel Xeon).", "Together these used 17 vCPU-minutes."]}}